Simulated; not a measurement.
{"title": "Selective deposition: binding and first reactions of Hf(MeCp)₂Me(OMe) [methoxo(methyl)bis(methylcyclopentadienyl)hafnium] on amorphous InGaZnO₄ with 6.9 OH per nm²", "notation": "A star marks what is bound to the surface. MeCp is methylcyclopentadienyl, Me is methyl and OMe is methoxo.", "series": [{"series": "Selective deposition: Hf(MeCp)₂Me(OMe) [methoxo(methyl)bis(methylcyclopentadienyl)hafnium] on each surface", "what_changes": "the surface"}, {"series": "Selective deposition: each precursor on amorphous InGaZnO₄ with 6.9 OH per nm²", "what_changes": "the precursor"}], "method": {"slab": "The slab was cut from a glass that the learned potential PET-MAD-S 1.6 quenched from the melt, and that r²SCAN+rVV10 relaxed to zero stress. Its lower part is held, and carries three split water molecules. That potential placed the water, and annealed the slab, and r²SCAN+rVV10 then chose among several forms. For this record DFT relaxed all but the 49 held atoms of the slab's 105 (Ga₁₂In₁₂Zn₁₂H₁₄O₅₅), in a periodic cell of 10.83 by 10.76 Å at 88° (1.16 nm²) that is 35 Å high.", "dft": "Plane-wave PAW DFT, with a cutoff of 540 eV (around which the plane waves fade out), the Γ point alone, Gaussian smearing of 0.01 eV and a dipole correction. Each gas is one molecule in a box, at the same cutoff. Structures were converged on r²SCAN+rVV10's own forces, to 0.03 eV/Å unless a doubt says otherwise, by our optimiser, in which a learned potential only chooses the next point. Each energy is then a single point with a search for lower electronic states, magnetic ones included. The values in HSE06-D3(BJ), optB88-vdW, rev-vdW-DF2 and ωB97M-V are such single points on r²SCAN+rVV10's structures, and not those methods' own minima or saddles.", "search_for_poses": "Poses of the whole molecule were proposed by the learned potential PET-MAD-S 1.6.0 and another learned potential, from 240 starts and by brief heating. DFT relaxed 7 of the lowest. The bound state is the lowest that stayed whole, of those and of the reactions' own starts, and a lower one may exist.", "search_for_reactions": "The sorts of reaction were chosen by rule, from the molecule's groups and the face's sites. Each was searched with the potential PET-MAD (PET-MAD-S 1.6, learned from r²SCAN without spin), with D3(BJ) added, from many docked starts at a few sites of each kind and from the lowest poses, by climbing from half-made bonds and by driving them. A second search with a learned potential proposed further paths. DFT followed the likeliest paths of the likeliest sorts, going by their tops and by how firmly their products are held. A product is its own path's, and a lower one may lie at another site. A saddle has a negative curvature in DFT, and was followed down on both sides. No barrier was searched for between the gas, the bound state and a path's own start. A lower path, or another reaction altogether, may exist.", "warnings": "The optimiser's points go through the program's interface for dynamics, which can warn of a trajectory's energy whenever the search jumps to an unrelated structure. A real change of electronic state at a given structure shows against its single point, and is then listed as a doubt.", "states": "All of these are r²SCAN+rVV10's, unless a key names another method. An atom's number is its place in the cell, and a bonded neighbour is any atom within about 1.3 times the sum of the covalent radii, which at a saddle can be a mere contact. Energies count from the surface before the step, with any arriving gas far away. An imaginary wavenumber is from DFT's curvature along a direction that the optimiser's model gave, so its size is a lower limit. A slab's gap and edges are those of the whole thin slab at its k-points, surface states and underside included, so they aren't the material's own. Where a molecule has no bound empty level, its LUMO is a state of its box. The dipole is the whole cell's, and is positive where its positive end is on top. Lists of vibrations hold the other atoms still, and so can give a smaller imaginary one. Positions are those of the molecule and the atoms that hold it, with the vacuum along +z."}, "known_errors": ["This method's transition states missed our check against measurements: r²SCAN+rVV10 put 18 of 19, mostly of small molecules on silicon and metals, lower against the gas than experiments do, and was off by 0.38 eV on average (76% of their mean size, or 3.7 decades in a rate at 250 °C), and rev-vdW-DF2 by 0.30 eV (59%). A second check judged r²SCAN+rVV10's mean errors by pass marks that we fixed beforehand. Its measurements are mostly of small molecules, and its desorptions mostly of weakly bound ones, near 200 K. The 55 free-energy barriers to desorption from metals were 22% off, mostly too high, which passes, but is no better than guessing one value for all (rev-vdW-DF2 was 30% off, mostly too low, and misses). Without Au and Ag r²SCAN+rVV10's error is 32%, which would miss. The 31 on bare oxides and graphite were 18% off, which passes (rev-vdW-DF2 was 29% off, and misses). The 20 prefactors of desorption were 1.5 decades off, mostly too high, which only just passes, but is no better than guessing one value for all. The 16 free-energy barriers to a first reaction on metals were 26% off, mostly too low, which misses (rev-vdW-DF2 was 26% off, mostly too low, and misses). The 14 free-energy barriers to a layer's decomposition on metals were 51% off, mostly too high, which misses, and is no better than guessing one value for all (rev-vdW-DF2 was 50% off, and misses). The worst was four times too high, in a perfect layer that left its fragments no free site, and 3 more layers gave no value. The 10 chances that a precursor reacts at a collision were 4.2 decades off, too high in 8, which misses, and is no better than guessing one value for all (rev-vdW-DF2 was 4.0 decades off, too high in 8, and misses). About half of those references are our estimates from the dose that saturates a face, whereas the calculation is for its best site. The 12 chances that H₂ or CH₄ reacts at a collision with a metal were 1.6 decades off, too high in 12, which passes (rev-vdW-DF2 was 1.0 decades off, too high in 10, and passes). The 43 full layers' densities were 27% off, which misses. On metals the outcome was right for 42 of 43 molecules that react on heating, and 18 of 27 that leave whole, which misses. Another 5 of its slowest cases hadn't ended. No rate was checked for a precursor of Mo, Ru or Hf, on a native oxide, or for any precursor on a layer.", "In r²SCAN+rVV10, 39 bound states moved by 0.02 eV on average (1% of the binding), and by 0.2 eV at most. The tops of 34 fastest reactions moved by 0.11 eV (11% of the barrier): four were lower by 0.1 to 0.5 eV, and three were higher, the worst by 0.8 and 1.2 eV. Once a slower reaction's top fell by 0.5 eV, which made it the fastest. Both searches share their potentials and their rules for sites, so they can miss the same path.", "Outside the rates, energies are electronic ones, extrapolated to no smearing, with no zero-point, thermal or entropy terms and no spin–orbit coupling. They hold for this slab and coverage, and the slab's size wasn't varied for this case.", "The face is one ideal slab, without steps, defects or impurities other than any that its description names, and it carries one such molecule in each cell.", "These are calculated steps on ideal slabs, and no forecast of whether or where a film grows, even where the methods agree. A rule that we built on such steps called 22 of 50 published cases of selective deposition rightly (44%), where always saying “no selectivity” gets 25.", "The InGaZnO₄ slab isn't in its lowest form. The values here count from the slab as it was prepared, unless they say otherwise."], "doubts": ["This is one patch of 1.2 nm² of one glass, whose sites differ from each other and from other patches'."], "binding": {"value": {"quantity": "adsorption energy, which is negative where it binds. With its sign turned it's the barrier to desorption, if none lies in the way of adsorption", "eV": {"r²SCAN+rVV10": -1.65, "HSE06-D3(BJ)": -1.66, "optB88-vdW": -1.74, "rev-vdW-DF2": -1.36, "ωB97M-V": -1.69}, "agreement": "The slab's 5 methods with dispersion agree on the sign, and span 0.38 eV, or 23% of r²SCAN+rVV10's value."}, "relaxed_poses_above_the_lowest_in_r²SCAN+rVV10_eV": "0.00, 0.00, 0.18, 0.22, 0.23, 0.36, 0.45. These are the relaxations' own energies, before any search for a lower magnetic state.", "held_by": "1 bond between its Hf and the face's O and 1 bond between its O and the face's Ga", "shortest_distances_Å": {"its Hf to the face's O": 2.2, "its O to the face's Ga": 1.95}, "its_most_stretched_bond": "Hf–O, by 13%", "states": {"the surface alone": {"bonded_neighbours_Å": {"O66": "H102 0.97, Ga81 1.78", "Ga81": "O66 1.78, O79 1.85, O67 1.86, O69 1.90"}, "bader_charges_e": {"O66": -1.24, "Ga81": 1.92}, "gap_eV": {"r²SCAN+rVV10": 1.91, "HSE06-D3(BJ)": 3.06}, "band_edges_from_the_vacuum_eV": {"r²SCAN+rVV10": {"highest_filled": -5.87, "lowest_empty": -3.96}, "HSE06-D3(BJ)": {"highest_filled": -6.7, "lowest_empty": -3.64}}, "dipole_e_Å": -0.32}, "the free molecule": {"bonded_neighbours_Å": {"Hf106": "O138 1.93, 11 C at 2.26 to 2.56", "O138": "C137 1.39, Hf106 1.93"}, "bader_charges_e": {"Hf106": 2.27, "O138": -1.24}, "homo_lumo_gap_eV": {"r²SCAN+rVV10": 4.4, "HSE06-D3(BJ)": 5.19}}, "the bound molecule": {"bonded_neighbours_Å": {"O66": "H102 0.96, Ga81 1.92, Hf106 2.20", "Ga81": "O67 1.86, O66 1.92, O69 1.94, O79 1.94, O138 1.95", "Hf106": "O138 2.18, O66 2.20, 11 C at 2.32 to 2.64", "O138": "C137 1.41, Ga81 1.95, Hf106 2.18"}, "bader_charges_e": {"O66": -1.26, "Ga81": 2.0, "Hf106": 2.31, "O138": -1.25, "sum over the atoms from the gas": 0.07}, "gap_eV": {"r²SCAN+rVV10": 1.71, "HSE06-D3(BJ)": 2.48}, "dipole_e_Å": -0.14}}, "vibrations": {"method": "r²SCAN+rVV10, harmonic, with imaginary wavenumbers written as negative", "moving_atoms": "C14H21HfO2", "zero_point_energy_less_the_reactants_eV": 0.14, "wavenumbers_per_cm": [3781, 3248, 3239, 3227, 3224, 3211, 3202, 3198, 3170, 3103, 3099, 3094, 3087, 3070, 3069, 3058, 3052, 3011, 2992, 2989, 2974, 1530, 1526, 1517, 1503, 1498, 1487, 1486, 1481, 1476, 1460, 1455, 1441, 1439, 1423, 1416, 1397, 1395, 1384, 1381, 1270, 1263, 1260, 1255, 1193, 1167, 1128, 1096, 1091, 1080, 1072, 1071, 1053, 1050, 1046, 1043, 989, 986, 953, 950, 930, 922, 919, 891, 873, 870, 844, 838, 827, 811, 807, 788, 682, 648, 645, 634, 628, 622, 618, 568, 520, 481, 456, 422, 389, 362, 352, 345, 335, 319, 308, 299, 292, 283, 274, 264, 247, 235, 217, 205, 194, 187, 176, 166, 138, 136, 120, 89, 78, 67, 51, 44, 39, 24]}, "positions_Å": "O66 6.91 5.44 17.31; O67 8.25 8.02 15.99; O69 10.42 6.73 16.95; O79 9.12 5.01 15.64; Ga81 8.51 6.39 16.85; H102 6.58 4.75 16.72; Hf106 6.78 5.25 19.49; C107 8.32 4.57 21.39; C108 9.19 4.49 20.28; C109 10.47 5.23 20.11; C110 8.68 3.49 19.42; C111 7.55 2.89 20.04; C112 7.31 3.57 21.24; H113 8.44 5.24 22.23; H114 10.53 5.76 19.15; H115 11.31 4.52 20.18; H116 10.62 5.96 20.90; H117 9.11 3.18 18.47; H118 6.98 2.07 19.64; H119 6.52 3.35 21.95; C120 5.63 7.49 19.70; C121 4.58 6.60 19.40; C122 3.70 6.65 18.19; C123 4.47 5.69 20.49; C124 5.43 6.04 21.46; C125 6.17 7.14 20.97; H126 5.97 8.28 19.04; H127 3.06 7.54 18.23; H128 3.05 5.79 18.12; H129 4.29 6.72 17.27; H130 3.77 4.88 20.56; H131 5.59 5.55 22.41; H132 6.96 7.66 21.48; C133 5.32 3.71 18.57; H134 4.60 4.35 18.06; H135 5.84 3.06 17.85; H136 4.79 3.07 19.28; C137 8.84 7.80 19.42; O138 8.25 6.69 18.76; H139 8.24 8.70 19.28; H140 9.83 7.99 19.01; H141 8.94 7.60 20.48"}, "reactions": [{"sort": "exchange of its OMe with the face's O–H", "equation": "O–H* + Hf(MeCp)₂Me(OMe) → O–Hf(MeCp)₂Me* + MeOH", "reacting_bonds": {"where_the_path's_search_began": "at an OH bonded to one Ga, with that group's own hydrogen", "bonds_to_form": ["H102–O138", "Hf106–O66"], "bonds_to_break": ["O66–H102"], "bonds_free_to_break_or_stay": ["Hf106–O138"]}, "outcome": "One saddle was found on the path.", "values": [{"quantity": "barrier, from the bound molecule to the highest saddle", "eV": {"r²SCAN+rVV10": 0.62, "HSE06-D3(BJ)": 0.56, "optB88-vdW": 0.53, "rev-vdW-DF2": 0.54, "ωB97M-V": 0.66}, "agreement": "The slab's 5 methods with dispersion span 0.13 eV, or 21% of r²SCAN+rVV10's value."}, {"quantity": "energy of the highest saddle, from the reactants apart", "eV": {"r²SCAN+rVV10": -1.03, "HSE06-D3(BJ)": -1.1, "optB88-vdW": -1.21, "rev-vdW-DF2": -0.82, "ωB97M-V": -1.03}, "agreement": "The slab's 5 methods with dispersion agree on the sign, and span 0.39 eV, or 38% of r²SCAN+rVV10's value."}, {"quantity": "reaction energy with all the products on the surface, from the reactants apart", "eV": {"r²SCAN+rVV10": -1.91, "HSE06-D3(BJ)": -1.94, "optB88-vdW": -1.98, "rev-vdW-DF2": -1.55, "ωB97M-V": -1.98}, "agreement": "The slab's 5 methods with dispersion agree on the sign, and span 0.43 eV, or 23% of r²SCAN+rVV10's value."}, {"quantity": "reaction energy with the by-product in the gas, from the reactants apart", "eV": {"r²SCAN+rVV10": -0.74, "HSE06-D3(BJ)": -0.95, "optB88-vdW": -0.92, "rev-vdW-DF2": -0.64, "ωB97M-V": -0.83}, "agreement": "The slab's 5 methods with dispersion agree on the sign, and span 0.31 eV, or 42% of r²SCAN+rVV10's value."}, {"quantity": "desorption energy of the by-product, which includes the surface's relaxation afterwards, with no barrier searched for", "eV": {"r²SCAN+rVV10": 1.17, "HSE06-D3(BJ)": 0.99, "optB88-vdW": 1.05, "rev-vdW-DF2": 0.92, "ωB97M-V": 1.14}, "agreement": "The slab's 5 methods with dispersion agree on the sign, and span 0.25 eV, or 21% of r²SCAN+rVV10's value."}], "states": [{"state": "the path's start", "is": "a minimum", "energy_eV": -1.46, "lengths_Å": {"H102–O138": 2.03, "Hf106–O66": 3.52, "O66–H102": 0.97, "Hf106–O138": 2.01}, "bonded_neighbours_Å": {"O66": "H102 0.97, Ga81 1.78", "H102": "O66 0.97", "Hf106": "O138 2.01, 11 C at 2.26 to 2.61", "O138": "C137 1.42, Hf106 2.01"}, "bader_charges_e": {"O66": -1.25, "H102": 0.59, "Hf106": 2.26, "O138": -1.24, "sum over the atoms from the gas": 0.05}, "gap_eV": {"r²SCAN+rVV10": 1.88, "HSE06-D3(BJ)": 2.66}, "dipole_e_Å": -0.11}, {"state": "the saddle", "is": "a saddle", "energy_eV": -1.03, "lengths_Å": {"H102–O138": 1.22, "Hf106–O66": 2.16, "O66–H102": 1.16, "Hf106–O138": 2.41}, "angles_deg": {"O66–H102–O138": 146, "Hf106–O138–H102": 71, "H102–O66–Hf106": 83, "O138–Hf106–O66": 60}, "imaginary_wavenumber_per_cm": 333, "bonded_neighbours_Å": {"O66": "H102 1.16, Ga81 1.78, Hf106 2.16", "H102": "O66 1.16, O138 1.22, Hf106 2.32", "Hf106": "O66 2.16, O138 2.41, 11 C at 2.29 to 2.60, H102 2.32", "O138": "H102 1.22, C137 1.42, Hf106 2.41"}, "bader_charges_e": {"O66": -1.32, "H102": 0.63, "Hf106": 2.28, "O138": -1.21}, "gap_eV": {"r²SCAN+rVV10": 1.76, "HSE06-D3(BJ)": 2.51}, "dipole_e_Å": -0.2}, {"state": "the path's end", "is": "a minimum", "energy_eV": -1.91, "lengths_Å": {"H102–O138": 1.0, "Hf106–O66": 1.97, "O66–H102": 1.58, "Hf106–O138": 3.89}, "bonded_neighbours_Å": {"O66": "Ga81 1.80, Hf106 1.97", "H102": "O138 1.00", "Hf106": "O66 1.97, 11 C at 2.25 to 2.60", "O138": "H102 1.00, C137 1.43, Ga65 2.13"}, "bader_charges_e": {"O66": -1.3, "H102": 0.65, "Hf106": 2.27, "O138": -1.23}, "gap_eV": {"r²SCAN+rVV10": 1.89, "HSE06-D3(BJ)": 2.82}, "dipole_e_Å": 0.05, "other_bonds_since_the_reactants": "Ga65–O138 formed"}, {"state": "the surface after the step", "is": "a minimum", "lengths_Å": {"Hf106–O66": 1.93}, "bonded_neighbours_Å": {"O66": "Ga81 1.77, Hf106 1.93", "Hf106": "O66 1.93, 11 C at 2.26 to 2.62"}, "bader_charges_e": {"O66": -1.28, "Hf106": 2.28}, "gap_eV": {"r²SCAN+rVV10": 1.62, "HSE06-D3(BJ)": 2.39}, "band_edges_from_the_vacuum_eV": {"r²SCAN+rVV10": {"highest_filled": -5.28, "lowest_empty": -3.66}, "HSE06-D3(BJ)": {"highest_filled": -5.72, "lowest_empty": -3.32}}, "dipole_e_Å": -0.14}, {"state": "the leaving gas", "is": "a molecule of CH₄O", "lengths_Å": {"H102–O138": 0.96}, "bonded_neighbours_Å": {"H102": "O138 0.96", "O138": "H102 0.96, C137 1.42"}, "bader_charges_e": {"H102": 0.56, "O138": -1.11}, "homo_lumo_gap_eV": {"r²SCAN+rVV10": 6.43, "HSE06-D3(BJ)": 7.07}}], "vibrations_at_its_top": {"method": "r²SCAN+rVV10, harmonic, with imaginary wavenumbers written as negative", "moving_atoms": "C14H22HfO2", "zero_point_energy_less_the_reactants_eV": -0.02, "wavenumbers_per_cm": [3240, 3235, 3225, 3212, 3210, 3197, 3192, 3180, 3120, 3089, 3086, 3075, 3068, 3053, 3052, 3044, 3039, 3023, 2980, 2979, 2970, 1704, 1529, 1526, 1498, 1498, 1490, 1485, 1480, 1478, 1469, 1454, 1448, 1446, 1440, 1424, 1414, 1409, 1397, 1383, 1381, 1280, 1277, 1272, 1264, 1261, 1193, 1171, 1154, 1099, 1098, 1090, 1078, 1068, 1065, 1061, 1056, 1040, 1037, 1000, 990, 955, 952, 928, 909, 895, 891, 884, 870, 869, 832, 823, 812, 807, 796, 659, 657, 648, 644, 630, 626, 622, 617, 504, 453, 369, 347, 339, 334, 329, 328, 298, 293, 287, 280, 269, 253, 245, 220, 212, 195, 180, 174, 170, 157, 149, 135, 128, 118, 73, 67, 54, 40, 38, 23, 20, -289]}, "positions_Å": {"the saddle": "O66 7.24 5.49 17.50; Ga81 8.50 6.32 16.56; H102 6.15 5.29 17.14; Hf106 6.35 5.17 19.45; C107 8.00 3.24 19.01; C108 6.76 2.61 19.24; C109 6.03 1.70 18.30; C110 6.39 2.89 20.58; C111 7.39 3.70 21.16; C112 8.39 3.93 20.17; H113 8.53 3.23 18.07; H114 4.95 1.83 18.36; H115 6.25 0.65 18.57; H116 6.34 1.86 17.27; H117 5.50 2.55 21.07; H118 7.40 4.06 22.17; H119 9.29 4.51 20.29; C120 6.40 7.71 19.34; C121 5.40 7.44 20.29; C122 3.98 7.89 20.24; C123 6.03 6.78 21.39; C124 7.41 6.71 21.13; C125 7.65 7.25 19.85; H126 6.23 8.20 18.39; H127 3.90 8.90 20.67; H128 3.32 7.24 20.81; H129 3.61 7.95 19.22; H130 5.53 6.42 22.27; H131 8.16 6.29 21.78; H132 8.61 7.32 19.35; C133 4.21 4.64 20.05; H134 3.50 5.38 19.67; H135 3.92 3.67 19.62; H136 4.05 4.56 21.13; C137 4.17 6.14 17.03; O138 5.00 5.06 17.46; H139 3.91 6.01 15.98; H140 4.70 7.10 17.13; H141 3.25 6.18 17.62", "the surface after the step": "O66 7.32 5.39 17.50; Ga81 8.49 6.30 16.53; Hf106 6.97 5.13 19.39; C107 8.54 3.13 19.00; C108 7.28 2.53 19.22; C109 6.54 1.65 18.27; C110 6.90 2.84 20.56; C111 7.92 3.60 21.16; C112 8.93 3.81 20.18; H113 9.09 3.10 18.07; H114 5.47 1.66 18.47; H115 6.88 0.61 18.39; H116 6.70 1.93 17.23; H117 5.98 2.52 21.02; H118 7.92 3.98 22.16; H119 9.85 4.36 20.33; C120 6.80 7.67 19.35; C121 5.83 7.26 20.29; C122 4.37 7.57 20.22; C123 6.52 6.65 21.37; C124 7.90 6.71 21.11; C125 8.08 7.32 19.85; H126 6.57 8.15 18.41; H127 4.16 8.50 20.75; H128 3.76 6.79 20.67; H129 4.05 7.71 19.18; H130 6.05 6.23 22.25; H131 8.69 6.33 21.75; H132 9.03 7.48 19.35; C133 4.79 4.62 19.14; H134 4.33 5.37 18.48; H135 4.71 3.63 18.67; H136 4.19 4.58 20.05"}}, {"sort": "exchange of its Me with the face's O–H", "equation": "O–H* + Hf(MeCp)₂Me(OMe) → O–Hf(MeCp)₂(OMe)* + CH₄", "reacting_bonds": {"where_the_path's_search_began": "at an OH bonded to one Ga, with that group's own hydrogen", "bonds_to_form": ["H102–C133", "Hf106–O66"], "bonds_to_break": ["O66–H102", "Hf106–C133"]}, "outcome": "One saddle was found on the path.", "values": [{"quantity": "barrier, from the bound molecule to the highest saddle", "eV": {"r²SCAN+rVV10": 0.61, "HSE06-D3(BJ)": 0.7, "optB88-vdW": 0.57, "rev-vdW-DF2": 0.58, "ωB97M-V": 0.71}, "agreement": "The slab's 5 methods with dispersion span 0.14 eV, or 23% of r²SCAN+rVV10's value."}, {"quantity": "energy of the highest saddle, from the reactants apart", "eV": {"r²SCAN+rVV10": -1.04, "HSE06-D3(BJ)": -0.95, "optB88-vdW": -1.17, "rev-vdW-DF2": -0.78, "ωB97M-V": -0.99}, "agreement": "The slab's 5 methods with dispersion agree on the sign, and span 0.39 eV, or 37% of r²SCAN+rVV10's value."}, {"quantity": "reaction energy with all the products on the surface, from the reactants apart", "eV": {"r²SCAN+rVV10": -2.59, "HSE06-D3(BJ)": -2.46, "optB88-vdW": -2.74, "rev-vdW-DF2": -2.25, "ωB97M-V": -2.64}, "agreement": "The slab's 5 methods with dispersion agree on the sign, and span 0.49 eV, or 19% of r²SCAN+rVV10's value."}, {"quantity": "reaction energy with the by-product in the gas, from the reactants apart", "eV": {"r²SCAN+rVV10": -2.48, "HSE06-D3(BJ)": -2.41, "optB88-vdW": -2.62, "rev-vdW-DF2": -2.22, "ωB97M-V": -2.51}, "agreement": "The slab's 5 methods with dispersion agree on the sign, and span 0.40 eV, or 16% of r²SCAN+rVV10's value."}, {"quantity": "desorption energy of the by-product, which includes the surface's relaxation afterwards, with no barrier searched for", "eV": {"r²SCAN+rVV10": 0.11, "HSE06-D3(BJ)": 0.05, "optB88-vdW": 0.12, "rev-vdW-DF2": 0.02, "ωB97M-V": 0.13}, "agreement": "The slab's 5 methods with dispersion agree on the sign, and span 0.11 eV, or 100% of r²SCAN+rVV10's value."}], "states": [{"state": "the saddle", "is": "a saddle", "energy_eV": -1.04, "lengths_Å": {"H102–C133": 1.5, "Hf106–O66": 2.19, "O66–H102": 1.13, "Hf106–C133": 2.51}, "angles_deg": {"O66–H102–C133": 167, "Hf106–C133–H102": 55, "H102–O66–Hf106": 68, "C133–Hf106–O66": 67}, "imaginary_wavenumber_per_cm": 675, "bonded_neighbours_Å": {"O66": "H102 1.13, Ga81 2.06, Ga70 2.15, Hf106 2.19", "H102": "O66 1.13, Hf106 2.05", "Hf106": "H102 2.05, O138 2.14, O66 2.19, 11 C at 2.49 to 2.61", "C133": "H136 1.09, H134 1.09, H135 1.09, Hf106 2.51"}, "bader_charges_e": {"O66": -1.31, "H102": 0.49, "Hf106": 2.31, "C133": -0.45}, "gap_eV": {"r²SCAN+rVV10": 2.17, "HSE06-D3(BJ)": 2.96}, "dipole_e_Å": 0.15, "other_bonds_since_the_reactants": "O66–Ga70 and Ga81–O138 formed, and Zn75–O100 parted"}, {"state": "the path's end", "is": "a minimum", "energy_eV": -2.59, "lengths_Å": {"H102–C133": 1.09, "Hf106–O66": 1.99, "O66–H102": 2.67, "Hf106–C133": 3.83}, "bonded_neighbours_Å": {"O66": "Ga81 1.95, Ga70 2.15, Hf106 1.99", "H102": "C133 1.09", "Hf106": "O66 1.99, O138 2.03, 10 C at 2.47 to 2.59", "C133": "H134 1.09, H135 1.09, H136 1.09, H102 1.09"}, "bader_charges_e": {"O66": -1.3, "H102": 0.0, "Hf106": 2.38, "C133": -0.03}, "gap_eV": {"r²SCAN+rVV10": 2.15, "HSE06-D3(BJ)": 2.95}, "dipole_e_Å": 0.24, "other_bonds_since_the_reactants": "O66–Ga70 and Ga81–O138 formed, and Zn75–O100 parted"}, {"state": "the surface after the step", "is": "a minimum", "lengths_Å": {"Hf106–O66": 1.98}, "bonded_neighbours_Å": {"O66": "Ga81 1.97, Ga70 2.05, Hf106 1.98", "Hf106": "O66 1.98, O138 2.03, 10 C at 2.45 to 2.56"}, "bader_charges_e": {"O66": -1.3, "Hf106": 2.38}, "gap_eV": {"r²SCAN+rVV10": 2.17, "HSE06-D3(BJ)": 3.01}, "band_edges_from_the_vacuum_eV": {"r²SCAN+rVV10": {"highest_filled": -5.16, "lowest_empty": -2.99}, "HSE06-D3(BJ)": {"highest_filled": -5.65, "lowest_empty": -2.64}}, "dipole_e_Å": 0.28, "other_bonds_since_the_reactants": "O66–Ga70 and Ga81–O138 formed, and Zn75–O100 parted"}]}, {"sort": "scission of its Hf–Me bond", "equation": "Hf(MeCp)₂Me(OMe) → Hf(MeCp)₂(OMe)* + Me*, with one of the face's OH pulled off it and onto the Hf in the product's settled form, so that the unit has no bond to the face", "reacting_bonds": {"where_the_path's_search_began": "with the molecule's Hf brought to an OH bonded to one Ga, and its C to a Ga atom bonded to four O, across the bond between those", "bonds_to_form": ["Hf106–O66", "C133–Ga81"], "bonds_to_break": ["Hf106–C133"], "bonds_free_to_break_or_stay": ["O66–Ga81"]}, "outcome": "One saddle was found on the path. The product has a lower form, which a learned potential found and DFT relaxed, and the way to it wasn't calculated. The reaction energy is that form's.", "doubts": ["Some of these results are doubtful; see the notes after them."], "values": [{"quantity": "barrier, from the bound molecule to the highest saddle", "eV": {"r²SCAN+rVV10": 0.62, "HSE06-D3(BJ)": 0.64, "optB88-vdW": 0.63, "rev-vdW-DF2": 0.66, "ωB97M-V": 0.59}, "agreement": "The slab's 5 methods with dispersion span 0.07 eV, or 11% of r²SCAN+rVV10's value."}, {"quantity": "energy of the highest saddle, from the reactants apart", "eV": {"r²SCAN+rVV10": -1.03, "HSE06-D3(BJ)": -1.02, "optB88-vdW": -1.11, "rev-vdW-DF2": -0.7, "ωB97M-V": -1.1}, "agreement": "The slab's 5 methods with dispersion agree on the sign, and span 0.41 eV, or 40% of r²SCAN+rVV10's value."}, {"quantity": "reaction energy with all the products on the surface, from the reactants apart", "eV": {"r²SCAN+rVV10": -2.46, "HSE06-D3(BJ)": -2.55, "optB88-vdW": -2.68, "rev-vdW-DF2": -2.3, "ωB97M-V": -2.46}, "agreement": "The slab's 5 methods with dispersion agree on the sign, and span 0.38 eV, or 15% of r²SCAN+rVV10's value."}], "states": [{"state": "the saddle", "is": "a saddle", "energy_eV": -1.03, "lengths_Å": {"Hf106–O66": 2.18, "C133–Ga81": 2.46, "Hf106–C133": 2.46, "O66–Ga81": 1.88}, "angles_deg": {"C133–Hf106–O66": 72, "Ga81–O66–Hf106": 113, "Hf106–C133–Ga81": 87, "O66–Ga81–C133": 77}, "imaginary_wavenumber_per_cm": 104, "bonded_neighbours_Å": {"O66": "H102 0.97, Ga81 1.88, Hf106 2.18", "Ga81": "O67 1.85, O66 1.88, O79 1.90, O69 1.92, C133 2.46", "Hf106": "O66 2.18, O138 2.18, 11 C at 2.46 to 2.57", "C133": "H135 1.09, H136 1.09, H134 1.10, Hf106 2.46, Ga81 2.46"}, "bader_charges_e": {"O66": -1.27, "Ga81": 1.95, "Hf106": 2.33, "C133": -0.53, "sum over the atoms from the gas": 0.03}, "gap_eV": {"r²SCAN+rVV10": 1.78, "HSE06-D3(BJ)": 2.57}, "dipole_e_Å": -0.08}, {"state": "the settled product", "bonded_neighbours_Å": {"O66": "H102 0.96, Hf106 2.02", "Ga81": "O67 1.87, O79 1.88, O69 1.90, C133 1.94", "Hf106": "O138 1.97, O66 2.02, 10 C at 2.48 to 2.61", "C133": "H136 1.09, H135 1.09, H134 1.09, Ga81 1.94"}, "bader_charges_e": {"O66": -1.25, "Ga81": 1.72, "Hf106": 2.39, "C133": -0.4}, "gap_eV": {"r²SCAN+rVV10": 2.0, "HSE06-D3(BJ)": 3.0}, "dipole_e_Å": 0.19}], "notes_on_the_results": {"doubts": ["Its product is a neutral HfC₁₃H₁₈O₂ with no bond to the face, which could desorb. That wasn't calculated, so its rate isn't that of anything's staying, and leaves out any escape before that product falls back."]}}], "rates": {"about": "Rates are by transition-state theory, from each named method's energies on r²SCAN+rVV10's structures, with a value for each temperature. The spread is the range of the methods' logarithms. rev-vdW-DF2 and optB88-vdW are close kin, so their agreement shows little. Gases are ideal, with their translation, rigid rotation, symmetry number and spin. Calculated vibrations are r²SCAN+rVV10's harmonic ones, of the whole molecule and of the surface's light atoms that it engages. A small imaginary one counts as real, and any under 50 cm⁻¹ is raised to that. Estimated vibrations come from a rule of ours, which turns a gas's rigid motions into soft vibrations and is fitted to calculated ones, so their prefactors are only typical ones. On 919 calculated states, most of them outside that fit, it misses the free energy's thermal part by 12% on average (about 13-fold in a rate at 280 °C), and by far more with bulky ligands, so it's shifted to match a like calculated state where there is one. Every site is taken to cover 0.2 nm², to match the calculated one, to ignore its neighbours and to trap each molecule that strikes it while it's empty. Desorption follows from that by detailed balance. “At once” marks a constant over kT/h, about 10¹³ s⁻¹, where this theory fails and no spread is given. A reaction's rate is how fast an unreacted site is converted for good, if that were its only reaction. A product can fall back until its by-product leaves, or until a further step uses it up, which is assumed to take a second. Only the time that a site spends unreacted is counted, so a rate can exceed that step's. The rate includes the wait for a molecule, so it can't exceed the collisions, and methods that all reach that limit may still differ on the barrier. Tunnelling, other conformers and a weakly bound molecule's free gliding are left out, so the spread isn't the whole error. These are single steps on an ideal face, and not rates of growth.", "celsius": [150, 250, 350, 450], "gas_pressure_Pa": 10, "log10_collisions_with_a_site_per_second": [4.1, 4.1, 4.0, 4.0], "the_whole_molecule": {"vibrations": "calculated", "entropy_of_adsorption_J_per_mol_K_at_250_C_and_1_bar": -274, "desorption": {"log10_prefactor_per_second_at_250_C": 22.2, "arrhenius_activation_energy_eV_at_250_C": {"r²SCAN+rVV10": 1.5, "rev-vdW-DF2": 1.21, "optB88-vdW": 1.6, "HSE06-D3(BJ)": 1.51, "ωB97M-V": 1.54}, "log10_rate_constant_per_second": {"r²SCAN+rVV10": [4.2, 7.7, 10.0, 11.6], "rev-vdW-DF2": [7.7, 10.5, 12.3, "at once"], "optB88-vdW": [3.1, 6.8, 9.2, 11.0], "HSE06-D3(BJ)": [4.2, 7.6, 9.9, 11.6], "ωB97M-V": [3.8, 7.3, 9.7, 11.4], "spread": [4.6, 3.7, 3.1, null]}}, "log10_share_of_sites_taken_if_it_did_not_react": {"r²SCAN+rVV10": [-0.4, -3.6, -6.0, -7.6], "rev-vdW-DF2": [-3.6, -6.4, -8.3, -9.7], "optB88-vdW": [0.0, -2.7, -5.2, -7.0], "HSE06-D3(BJ)": [-0.3, -3.5, -5.9, -7.6], "ωB97M-V": [-0.2, -3.2, -5.6, -7.4], "spread": [3.6, 3.7, 3.1, 2.7]}}, "reactions": [{"equation": "O–H* + Hf(MeCp)₂Me(OMe) → O–Hf(MeCp)₂Me* + MeOH", "vibrations": "calculated and estimated", "over_its_transition_state_from_the_bound_molecule": {"log10_prefactor_per_second_at_250_C": 13.7, "arrhenius_activation_energy_eV_at_250_C": {"r²SCAN+rVV10": 0.48, "rev-vdW-DF2": 0.4, "optB88-vdW": 0.39, "HSE06-D3(BJ)": 0.42, "ωB97M-V": 0.52}, "log10_rate_constant_per_second": {"r²SCAN+rVV10": [7.9, 9.0, 9.8, 10.3], "rev-vdW-DF2": [8.9, 9.9, 10.5, 10.9], "optB88-vdW": [9.0, 9.9, 10.5, 11.0], "HSE06-D3(BJ)": [8.7, 9.7, 10.3, 10.8], "ωB97M-V": [7.5, 8.7, 9.5, 10.1], "spread": [1.5, 1.2, 1.0, 0.9]}}, "log10_reverse_rate_constant_per_second": {"r²SCAN+rVV10": [2.7, 4.7, 6.0, 7.0], "rev-vdW-DF2": [4.5, 6.1, 7.2, 8.1], "optB88-vdW": [4.1, 5.8, 7.0, 7.8], "HSE06-D3(BJ)": [3.2, 5.1, 6.4, 7.3], "ωB97M-V": [1.9, 4.0, 5.5, 6.6], "spread": [2.6, 2.1, 1.7, 1.5]}, "desorption_of_its_by_product": {"log10_prefactor_per_second_at_250_C": 17.1, "arrhenius_activation_energy_eV_at_250_C": {"r²SCAN+rVV10": 1.14, "rev-vdW-DF2": 0.89, "optB88-vdW": 1.03, "HSE06-D3(BJ)": 0.97, "ωB97M-V": 1.12}, "log10_rate_constant_per_second": {"r²SCAN+rVV10": [3.5, 6.1, 7.8, 9.1], "rev-vdW-DF2": [6.4, 8.5, 9.8, 10.8], "optB88-vdW": [4.8, 7.2, 8.7, 9.9], "HSE06-D3(BJ)": [5.5, 7.8, 9.2, 10.3], "ωB97M-V": [3.7, 6.3, 8.0, 9.2], "spread": [2.9, 2.4, 2.0, 1.7]}}, "log10_chance_that_a_colliding_molecule_reacts_before_it_leaves": {"r²SCAN+rVV10": [0.0, 0.0, -0.4, -1.3], "rev-vdW-DF2": [0.0, -0.7, -1.9, -2.8], "optB88-vdW": [0.0, 0.0, 0.0, -0.3], "HSE06-D3(BJ)": [0.0, 0.0, -0.1, -0.9], "ωB97M-V": [0.0, 0.0, -0.4, -1.3], "spread": [0.0, 0.7, 1.9, 2.5]}, "log10_rate_per_site_per_second_if_it_were_the_only_reaction": {"r²SCAN+rVV10": [4.1, 4.1, 3.6, 2.7], "rev-vdW-DF2": [4.1, 3.4, 2.2, 1.3], "optB88-vdW": [4.1, 4.1, 4.0, 3.7], "HSE06-D3(BJ)": [4.1, 4.1, 3.9, 3.1], "ωB97M-V": [4.1, 4.1, 3.6, 2.7], "spread": [0.0, 0.7, 1.8, 2.4]}}, {"equation": "O–H* + Hf(MeCp)₂Me(OMe) → O–Hf(MeCp)₂(OMe)* + CH₄", "vibrations": "calculated", "over_its_transition_state_from_the_bound_molecule": {"log10_prefactor_per_second_at_250_C": 12.7, "log10_rate_constant_per_second": {"r²SCAN+rVV10": [6.8, 8.0, 8.7, 9.3], "rev-vdW-DF2": [7.2, 8.3, 9.0, 9.5], "optB88-vdW": [7.3, 8.3, 9.0, 9.6], "HSE06-D3(BJ)": [5.7, 7.1, 8.0, 8.6], "ωB97M-V": [5.7, 7.0, 7.9, 8.6], "spread": [1.6, 1.3, 1.1, 1.0]}}, "log10_rate_per_site_per_second_if_it_were_the_only_reaction": {"r²SCAN+rVV10": [4.1, 3.9, 2.7, 1.6], "rev-vdW-DF2": [3.5, 1.9, 0.7, -0.2], "optB88-vdW": [4.1, 4.1, 3.6, 2.6], "HSE06-D3(BJ)": [4.1, 3.4, 2.1, 1.0], "ωB97M-V": [4.1, 3.6, 2.3, 1.2], "spread": [0.6, 2.2, 2.9, 2.8]}}, {"equation": "Hf(MeCp)₂Me(OMe) → Hf(MeCp)₂(OMe)* + Me*, with one of the face's OH pulled off it and onto the Hf in the product's settled form, so that the unit has no bond to the face", "note": "By r²SCAN+rVV10 at 350 °C its product mostly falls back, so its rate rests on the assumed further step, and would be higher if that is quicker.", "vibrations": "calculated and estimated", "over_its_transition_state_from_the_bound_molecule": {"log10_prefactor_per_second_at_250_C": 12.5, "log10_rate_constant_per_second": {"r²SCAN+rVV10": [5.7, 7.0, 7.9, 8.5], "rev-vdW-DF2": [5.2, 6.6, 7.6, 8.3], "optB88-vdW": [5.6, 6.9, 7.8, 8.4], "HSE06-D3(BJ)": [5.5, 6.8, 7.8, 8.4], "ωB97M-V": [6.1, 7.3, 8.1, 8.8], "spread": [0.9, 0.7, 0.5, 0.5]}}, "log10_rate_per_site_per_second_if_it_were_the_only_reaction": {"r²SCAN+rVV10": [4.1, 3.3, 0.7, -2.0], "rev-vdW-DF2": [1.7, 0.2, -0.9, -3.1], "optB88-vdW": [4.1, 3.8, 2.3, -0.4], "HSE06-D3(BJ)": [4.1, 3.2, 1.3, -1.3], "ωB97M-V": [4.1, 3.7, 0.7, -2.0], "spread": [2.4, 3.6, 3.2, 2.7]}}]}, "run_times": ["placing of the adsorbate's starts, by geometry alone: 9 s on 4 vCPUs (Intel Xeon).", "relaxations with a learned potential, and not DFT, 2 runs (141 atoms): 2 to 63 s each on one shared H100.", "anneals by molecular dynamics, and relaxations with a learned potential, and not DFT, 4 runs (135 to 141 atoms): 46 to 71 s each on one shared H100.", "search for poses with the learned potential PET-MAD-S 1.6.0 and D3 (141 atoms): 1,452 s on 16 vCPUs (Intel Xeon).", "r²SCAN+rVV10 relaxation, with the learned potential PET-MAD choosing the steps, 18 runs (105 to 141 atoms): 39 to 607 s each on 16 vCPUs (AMD EPYC, Intel Xeon).", "r²SCAN+rVV10 single point, with a search for lower electronic states, 22 runs (105 to 141 atoms): 44 to 555 s each on 16 vCPUs (AMD EPYC, Intel Xeon).", "r²SCAN+rVV10 relaxation of a molecule in the DFT code, with the learned potential PET-MAD choosing the steps (36 atoms): 74 s on 16 vCPUs (AMD EPYC).", "r²SCAN+rVV10 single point of a molecule in the DFT code, with a search for lower electronic states (36 atoms): 57 s on 16 vCPUs (AMD EPYC).", "search for the step's paths with the learned potential PET-MAD and D3(BJ), 3 runs (141 atoms): 4,033 to 7,735 s each on 16 vCPUs (AMD EPYC, Intel Xeon).", "first guesses at the step's saddles with the learned potential PET-MAD and D3(BJ), 3 runs (141 atoms): 424 to 881 s each on 16 vCPUs (AMD EPYC, Intel Xeon).", "searches for saddles and their ends with a learned potential, and not DFT, 9 runs (141 atoms): 36 to 434 s each on one shared H100.", "turning groups about their bonds, with no energies, 3 runs: 2 to 4 s each on 4 vCPUs (AMD EPYC).", "checks of the proposed structures with the learned potential PET-MAD and D3(BJ), 3 runs (141 atoms): 475 to 2,226 s each on 8 vCPUs (AMD EPYC).", "r²SCAN+rVV10 search for saddles and their ends in the DFT code, with the learned potential PET-MAD choosing the steps, 3 runs (141 atoms): 916 to 2,643 s each on 32 vCPUs (AMD EPYC).", "r²SCAN+rVV10 relaxation of a molecule in the DFT code, with the learned potential PET-MAD choosing the steps, 2 runs (5 to 6 atoms): 26 to 27 s each on 8 vCPUs (AMD EPYC, Intel Xeon).", "r²SCAN+rVV10 single point of a molecule in the DFT code, with a search for lower electronic states, 2 runs (5 to 6 atoms): 20 to 50 s each on 8 vCPUs (AMD EPYC, Intel Xeon).", "rev-vdW-DF2 single point of a molecule in the DFT code, with a search for lower electronic states (36 atoms): 27 s on 16 vCPUs (AMD EPYC).", "optB88-vdW single point of a molecule in the DFT code, with a search for lower electronic states (36 atoms): 40 s on 16 vCPUs (Intel Xeon).", "HSE06-D3(BJ) single point of a molecule in the DFT code, with a search for lower electronic states (36 atoms): 16 s on one H200.", "ωB97M-V single point of a molecule in the DFT code, with a search for lower electronic states (36 atoms): 22 s on one H200.", "rev-vdW-DF2 single point of a molecule in the DFT code, with a search for lower electronic states, 2 runs (5 to 6 atoms): 22 to 33 s each on 8 vCPUs (AMD EPYC, Intel Xeon).", "optB88-vdW single point of a molecule in the DFT code, with a search for lower electronic states, 2 runs (5 to 6 atoms): 30 to 33 s each on 8 vCPUs (Intel Xeon).", "HSE06-D3(BJ) single point of a molecule in the DFT code, with a search for lower electronic states, 2 runs (5 to 6 atoms): 29 to 32 s each on 8 vCPUs (AMD EPYC, Intel Xeon).", "ωB97M-V single point of a molecule in the DFT code, with a search for lower electronic states, 2 runs (5 to 6 atoms): 75 to 94 s each on 8 vCPUs (Intel Xeon).", "rev-vdW-DF2 single point, with a search for lower electronic states, 3 runs (105 to 141 atoms): 64 to 296 s each on 16 vCPUs (AMD EPYC, Intel Xeon).", "optB88-vdW single point, with a search for lower electronic states, 3 runs (105 to 141 atoms): 41 to 275 s each on 16 vCPUs (AMD EPYC, Intel Xeon).", "HSE06-D3(BJ) single point, with a search for lower electronic states, 3 runs (105 to 141 atoms): 192 to 888 s each on 16 vCPUs (AMD EPYC, Intel Xeon).", "ωB97M-V single point, with a search for lower electronic states, 3 runs (105 to 141 atoms): 567 to 3,116 s each on 16 vCPUs (AMD EPYC, Intel Xeon).", "rev-vdW-DF2 single points on 4 structures in the DFT code, with a search for lower electronic states, 2 runs (141 atoms): 380 to 701 s each on 16 vCPUs (AMD EPYC, Intel Xeon).", "optB88-vdW single points on 4 structures in the DFT code, with a search for lower electronic states, 2 runs (141 atoms): 541 to 870 s each on 16 vCPUs (Intel Xeon).", "HSE06-D3(BJ) single points on 4 structures in the DFT code, with a search for lower electronic states, 2 runs (141 atoms): 2,296 to 3,026 s each on 16 vCPUs (Intel Xeon).", "ωB97M-V single points on 4 structures in the DFT code, with a search for lower electronic states, 2 runs (141 atoms): 4,612 to 11,512 s each on 16 vCPUs (AMD EPYC, Intel Xeon).", "rev-vdW-DF2 single points on 3 structures in the DFT code, with a search for lower electronic states (141 atoms): 1,487 s on 16 vCPUs (Intel Xeon).", "optB88-vdW single points on 3 structures in the DFT code, with a search for lower electronic states (141 atoms): 196 s on 16 vCPUs (AMD EPYC).", "HSE06-D3(BJ) single points on 3 structures in the DFT code, with a search for lower electronic states (141 atoms): 2,288 s on 16 vCPUs (Intel Xeon).", "ωB97M-V single points on 3 structures in the DFT code, with a search for lower electronic states (141 atoms): 3,589 s on 16 vCPUs (Intel Xeon).", "r²SCAN+rVV10 force constants by finite differences in the DFT code, 23 runs (36 to 141 atoms): 188 to 5,728 s each on 16 vCPUs (AMD EPYC, Intel Xeon).", "r²SCAN+rVV10 force constants by finite differences in the DFT code (5 atoms): 87 s on 8 vCPUs (AMD EPYC)."]}